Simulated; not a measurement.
{"formula": "Ba2AgO2F", "space_group": "R-3m", "property": "infrared spectrum", "method": {"name": "r²SCAN, from the harmonic vibrations at Γ and the Born charges", "program": "dft", "known_error": "In our tests of r²SCAN on 200 measured infrared and Raman lines of 41 crystals, half of the frequencies were within 1.6% and nine in ten within 7%, soft ones worst, but no intensity was compared with a measurement."}, "notes": ["By symmetry, the optical modes are 2A1g + 2Eg, seen in Raman spectra alone; and 3A2u + 3Eu, seen in infrared spectra alone.", "Only a few kinds of bond are examined in naming a mode's motion, so it may also stretch others.", "The lines are at their harmonic, transverse frequencies. Stability away from Γ wasn't calculated. Intensities are areas, averaged over directions and for a mole of the formula as it's written. A relative one has the largest as 100, and is null where symmetry forbids the line. Brackets give the direction of the field that is absorbed. Only the main shares of the kinetic energy are given.", "The remaining notes are on the crystal's structure and ground state.", "r²SCAN puts Cu's and Ag's filled d levels too high, so such a compound's gap is typically 0.8 to 1.5 eV too narrow, and can close."], "values": {"infrared_active_lines": 6, "strongest_line_cm-1": 303, "its_intensity_km_per_mol": 1073, "total_intensity_km_per_mol": 2260, "highest_polar_longitudinal_frequency_cm-1": 585, "lines": [{"frequency_cm-1": 46, "symmetry": "Eg", "relative_intensity": null, "raman_active": true, "kinetic_energy": "Ba 91%"}, {"frequency_cm-1": 88, "symmetry": "Eu (⊥ c)", "relative_intensity": 5, "raman_active": false, "kinetic_energy": "Ag 73%, Ba 26%"}, {"frequency_cm-1": 107, "symmetry": "A1g", "relative_intensity": null, "raman_active": true, "kinetic_energy": "Ba 99%"}, {"frequency_cm-1": 118, "symmetry": "A2u (∥ c)", "relative_intensity": 14, "raman_active": false, "kinetic_energy": "Ag 49%, Ba 36%", "motion": "shifts AgO₂ groups"}, {"frequency_cm-1": 127, "symmetry": "Eu (⊥ c)", "relative_intensity": 35, "raman_active": false, "kinetic_energy": "F 94%"}, {"frequency_cm-1": 199, "symmetry": "A2u (∥ c)", "relative_intensity": 17, "raman_active": false, "kinetic_energy": "F 91%"}, {"frequency_cm-1": 276, "symmetry": "Eg", "relative_intensity": null, "raman_active": true, "kinetic_energy": "O 91%", "motion": "turns AgO₂ groups"}, {"frequency_cm-1": 303, "symmetry": "Eu (⊥ c)", "relative_intensity": 100, "raman_active": false, "kinetic_energy": "O 92%", "motion": "bends AgO₂ groups"}, {"frequency_cm-1": 529, "symmetry": "A1g", "relative_intensity": null, "raman_active": true, "kinetic_energy": "O 99%", "motion": "stretches Ag–O symmetrically"}, {"frequency_cm-1": 535, "symmetry": "A2u (∥ c)", "relative_intensity": 40, "raman_active": false, "kinetic_energy": "O 80%, Ag 19%", "motion": "stretches Ag–O antisymmetrically"}]}, "structure": {"cell": {"a": 4.186, "c": 26.774}, "sites": [["Ag", "3a", 0, 0, 0], ["Ba", "6c", 0, 0, 0.2297], ["O", "6c", 0, 0, 0.0757], ["F", "3b", 0, 0, 0.5]], "relaxed_in": "r²SCAN", "starting_structure": "a calculated one from the Alexandria database"}, "ground_state": {"method": "r²SCAN", "program": "dft", "energy_above_hull_meV_per_atom": 50, "magnetic_order": "none"}, "notes_on_the_results": {"notes": ["The Born charges, as means over directions and each element's atoms, are 0.28 for Ag, 2.69 for Ba, −2.07 for O and −1.52 for F. A line's dipole needn't follow from the mean Born charges, since their principal values run from −0.29 to 1.42 for Ag."]}, "run_times": {"this_property": ["r²SCAN DFPT Γ-point phonons, permittivity and Born charges with their ground state (6 atoms, 100 k-points, further k-points of its own for the field's response): 12 s on 16 vCPUs (Intel Xeon)."]}}